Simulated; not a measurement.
{"formula": "CuMnOSe", "space_group": "P4/nmm", "property": "altermagnetism and spin splitting", "method": {"name": "r²SCAN", "program": "dft", "known_error": "Its classing of a given order agreed with a second analysis for all 137 antiferromagnets in our tests, so it is as sure as the calculated order and structure."}, "notes": ["The remaining notes are on the crystal's structure and ground state.", "r²SCAN can choose the wrong magnetic order, or give one to a crystal that really has none."], "caution": "The crystal's structure or ground state is in some doubt; see the notes after the results.", "structure": {"origin_choice": 2, "cell": {"a": 3.805, "c": 9.525}, "sites": [["Cu", "2c", 0.25, 0.25, 0.0268], ["Mn", "2c", 0.25, 0.25, 0.6172], ["O", "2a", 0.75, 0.25, 0], ["Se", "2c", 0.25, 0.25, 0.3435]], "relaxed_in": "r²SCAN", "starting_structure": "a calculated one from the Open Quantum Materials Database"}, "values": {"is_altermagnet": false, "largest_spin_moment_within_a_sphere_μB": 4.39}, "ground_state": {"method": "r²SCAN", "program": "dft", "energy_above_hull_meV_per_atom": 424, "magnetic_order": "antiferromagnetic"}, "notes_on_the_results": {"notes": ["In the calculated order, spins are opposed in half of the Cu–Cu pairs at 2.74 Å and in half of the Mn–Mn pairs at 3.50 Å. The real crystal's pattern can be another.", "It isn't an altermagnet, since a translation takes one spin's atoms to the other's, which makes the two spins' bands the same at every k-point. None of the orders that were searched is one.", "The remaining notes are on the crystal's structure and ground state.", "In its magnetic order, a distortion strains the crystal by up to 0.3%, which is averaged out in the structure that is given.", "Without a U, the gap in r²SCAN of a compound with moments on an open d shell can be several times too narrow."]}}